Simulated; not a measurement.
{"formula": "Pr2MgNi2", "space_group": "P4/mbm", "property": "electric field gradients and quadrupole couplings", "method": {"name": "r²SCAN", "program": "our DFT code", "known_error": "In our tests on 74 crystals, 83 quadrupole couplings of various elements lay typically 10% from the measured ones, and within 25% four times in five, though small ones can be far off."}, "notes": ["The gradients are for atoms at rest. Vzz is the tensor's principal value of largest size. A coupling is the size of eQVzz/h, for the isotope's tabulated quadrupole moment Q (Stone, IAEA, INDC(NDS)-0833, 2021).", "The gradient at Ni is less sure than the known error says. In our repeats of gradients over 0.3 × 10²¹ V/m² that passed our other checks, our DFT code's and VASP's sizes differed by over a quarter at 17 of 48 sites of Ni and 12 of 44 of Ir, against 4% of all others.", "In our tests on five metals of lanthanides with 4f in the core, each relaxed in both codes, our DFT code's and VASP's gradients at atoms other than the lanthanide and Pt differed by up to a quarter, and small ones and their asymmetries by more.", "Any hyperfine field from the 4f moments of Pr is left out.", "The remaining notes are on the crystal's structure and ground state.", "Pr is calculated as trivalent, with its 4f electrons held in the core, so their moment and levels are left out. Its PAW file is pslibrary's, regenerated with an added f projector that was set by agreement with VASP."], "caution": "Some of these results are doubtful; see the notes after them.", "values": {"sites": {"Pr": {"Vzz_1e21_V_per_m2": null}, "Mg": {"Vzz_1e21_V_per_m2": 0.65, "asymmetry": 0.0, "Vzz_axis": "along c", "isotope": "25Mg", "quadrupole_coupling_size_MHz": 3.12, "highest_NQR_line_MHz": 0.937}, "Ni": {"Vzz_1e21_V_per_m2": 3.57, "asymmetry": 0.12, "isotope": "61Ni", "quadrupole_coupling_size_MHz": 14.0, "highest_NQR_line_MHz": 7.01}}}, "structure": {"cell": {"a": 7.547, "c": 3.893}, "sites": [["Pr", "4g", 0.1764, 0.6764, 0], ["Mg", "2b", 0, 0, 0.5], ["Ni", "4h", 0.3845, 0.8845, 0.5]], "relaxed_in": "r²SCAN", "starting_structure": "a calculated one from the Materials Project"}, "ground_state": {"method": "r²SCAN", "program": "our DFT code", "energy_above_hull_meV_per_atom": 0, "magnetic_order_without_4f_moments": "none"}, "notes_on_the_results": {"notes": ["In 10²¹ V/m², Vzz comes out as +4.19 (asymmetry 0.61) at Pr. That isn't given as a value, since the 4f electrons are frozen as a round shell, which leaves out their own gradient.", "At Ni, a coarser mesh of k-points may change the gradient by up to a quarter, or by 0.04 × 10²¹ V/m² where it is small."]}, "run_times": {"this_property": ["Our DFT code, r²SCAN single point with electric field gradients (10 atoms, 1,782 k-points): 19 s on 16 vCPUs (AMD EPYC).", "Our DFT code, r²SCAN single point with electric field gradients (10 atoms, 792 k-points): 39 s on 4 vCPUs (AMD EPYC).", "Together these used 7.7 vCPU-minutes."]}}